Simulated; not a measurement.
{"formula": "VCr2Ge", "space_group": "Ama2", "property": "Bader charges", "method": {"name": "r²SCAN, with Bader's analysis of the density", "program": "our DFT code", "known_error": "In our tests on over 100 crystals, our DFT code's and VASP's mean charges of an element differed by 0.01 e in the median, and by about 0.3 e at most, in perchlorates, where our DFT code's match a calculation with all the electrons."}, "notes": ["Sites are numbered by element in the order of the structure's list, and are given only where an element's atoms differ by 0.05 e or more.", "A Bader charge is not an oxidation state: in a salt it's usually smaller, and in an alloy it also counts how the atoms share the space.", "Our own script averages the atoms' charges, and gives any maximum of the density on a bond between two like atoms of a non-metal or metalloid to those atoms.", "Electrons between the atoms, as in an electride, count as an atom's unless the density has a maximum there.", "The remaining notes are on the crystal's structure and ground state.", "r²SCAN puts the magnetic metals Cr, Fe and Co too low in energy beside many of their compounds, so one that has been made can seem unstable, most of all where that element is among its competing phases.", "r²SCAN can give a metal moments that are too large, or that the real one lacks, and can choose the wrong order."], "caution": "The crystal's structure or ground state is in some doubt; see the notes after the results.", "structure": {"cell": {"a": 4.656, "b": 6.594, "c": 6.573}, "sites": [["V", "4b", 0.25, 0.1244, 0], ["Cr", "4a", 0, 0, 0.3728], ["Cr", "4b", 0.25, 0.3743, 0.2498], ["Ge", "4b", 0.25, 0.2473, 0.6245]], "relaxed_in": "r²SCAN", "starting_structure": "a calculated one from the Open Quantum Materials Database"}, "values": {"mean_charges_e": {"V": 0.69, "Cr": 0.21, "Ge": -1.12}, "charges_of_unlike_sites_e": {"Cr1": 0.26, "Cr2": 0.17}, "mean_basin_volumes_Å3": {"V": 10.5, "Cr": 11.7, "Ge": 16.6}}, "ground_state": {"method": "r²SCAN", "program": "our DFT code", "energy_above_hull_meV_per_atom": 39, "magnetic_order": "ferrimagnetic"}, "notes_on_the_results": {"notes": ["The remaining notes are on the crystal's structure and ground state.", "The crystal lies 39 meV per atom above another structure of this formula, one built by analogy with a form of Mn₂VGe, in space group Fm-3m.", "In its magnetic order, a distortion shifts atoms by up to 0.02 Å, which is averaged out in the structure that is given."]}, "run_times": {"this_property": ["Our DFT code, r²SCAN single point with Bader charges (16 atoms, 448 k-points, spin-polarised): 3.2 min on 16 vCPUs (AMD EPYC)."]}}